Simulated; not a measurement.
{"formula": "CdS", "space_group": "P6_3mc", "property": "the elastic constants, and the bulk, shear and Young's moduli", "method": {"name": "small strains, starting from the crystal as relaxed in SCAN", "program": "VASP 6.6.1", "run_in": "SCAN", "as_run": ["VASP strained the relaxed crystal, in SCAN."], "in_general": "The cell is strained slightly along each independent direction, its atoms are relaxed, and the elastic constants are read from the stresses, in the ground state's own method and magnetic order. The moduli are Hill's means for a dense polycrystal at 0 K. They say how a perfect crystal gives at first, and nothing of when it yields or breaks. Our DFT code, VASP or ABINIT gives the forces and stresses, and our own scripts fit the constants to them. Outside our DFT code they also relax the atoms, and they correct VASP's stress for its cutoff."}, "notes": ["VASP strained the relaxed crystal, in SCAN."], "values": {"bulk_modulus_in_GPa": 62, "shear_modulus_in_GPa": 17, "Young's_modulus_in_GPa": 47}, "structure": {"cell": {"a": 4.151, "c": 6.741}, "sites": [["Cd", "2b", "1/3", "2/3", 0], ["S", "2b", "1/3", "2/3", 0.3769]], "relaxed_in": "SCAN", "starting_structure": "a measured one from the Crystallography Open Database"}, "notes_on_the_results": {"notes": ["Elastic constants in GPa (atoms relaxed under strains of about 1%, x along a and y in the plane of a and b): C₁₁ = 85.8, C₁₂ = 53.3, C₁₃ = 45.8, C₃₃ = 92.8, C₄₄ = 15.5.", "A polycrystal, by Hill's mean: bulk modulus 61.6 GPa, shear modulus 17.2 GPa, Young's modulus 47.2 GPa, Poisson's ratio 0.37."]}, "run_times": {"this_calculation": ["The learned potential PET-OMat, finite-difference Hessian to precondition DFT's relaxation, 4 runs (4 atoms): 8 to 10 s each on 4 vCPUs (AMD EPYC), summing to 38 s.", "VASP, SCAN relaxation in a fixed cell for the elastic constants, 2 runs (4 atoms, 245 k-points, 3 steps): 8.3 to 9.0 min each on 4 vCPUs (AMD EPYC).", "VASP, SCAN relaxation in a fixed cell for the elastic constants, 2 runs (4 atoms, 245 k-points, 3 steps): 1.9 to 2.5 min each on 16 vCPUs (Intel Xeon).", "Together these used 2.4 vCPU-hours."]}}